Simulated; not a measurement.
{"formula": "Cs4Ac3BiS8", "space_group": "R-3m", "property": "band gap", "method": {"name": "HSE06, without phonons or spin–orbit coupling, but for the values that name the coupling", "program": "dft", "known_error": "In our tests on 56 compounds of Tl, Pb or Bi, HSE06 without spin–orbit coupling missed the measured gap by 0.5 eV on average, and was usually too wide."}, "notes": ["Whether the gap is direct is left open, since the calculated cell is nearly 4 copies of a smaller one, whose bands it folds together.", "The change that spin–orbit coupling makes to the gap is from HSE06 made self-consistent with it.", "In our tests on 16 gaps under 4 eV, HSE06 with the coupling was 0.2 eV narrower than measured on average, and it can be 1 eV narrower in an ionic crystal."], "values": {"band_gap_eV": 3.35, "gap_type": null, "least_direct_gap_eV": null, "band_gap_with_spin_orbit_eV": 2.81}, "structure": {"cell": {"a": 8.758, "c": 24.181}, "sites": [["Cs", "3a", 0, 0, 0], ["Cs", "9e", 0.5, 0, 0], ["Bi", "3b", 0, 0, 0.5], ["Ac", "9d", 0.5, 0, 0.5], ["S", "6c", 0, 0, 0.2323], ["S", "18h", 0.1616, 0.8384, 0.5644]], "relaxed_in": "r²SCAN+rVV10", "starting_structure": "a calculated one from the Alexandria database"}, "ground_state": {"method": "r²SCAN+rVV10", "program": "dft", "energy_above_hull_meV_per_atom": 7, "band_gap_eV": 2.86, "band_gap_with_spin_orbit_eV": 2.44, "magnetic_order": "none"}, "run_times": {"this_property": ["HSE06 single point with band energies (16 atoms, 25 k-points, bands at 3 k-points): 38 s on 32 vCPUs (Intel Xeon).", "HSE06 single point (16 atoms, 2×2×2 k-mesh): 17 s on 16 vCPUs (Intel Xeon).", "HSE06+SOC single point (16 atoms, 2×2×2 k-mesh): 4.6 min on 32 vCPUs (Intel Xeon).", "Together these used 2.8 vCPU-hours."]}}